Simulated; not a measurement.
{"formula": "LiTa3O8", "space_group": "P2_1/c", "property": "relaxed structure and formation energy", "method": {"name": "r²SCAN", "program": "dft", "known_error": "On oxides and halides in our tests, it missed measured formation enthalpies by 0.07 eV per atom and volumes by 1% on average. Its competing phases and elements may have used one too. Put on one zero, their energies agreed within 0.13 meV per atom in nine of ten, but about one magnetic run in fifty ended in another state."}, "notes": ["A learned potential took the relaxation's first steps, and DFT finished it. No distortion of lower symmetry was looked for, except any that an order of spins or orbitals brings, so the crystal may be unstable against one.", "The values with spin–orbit coupling rest on a further run, with no atom moved. All the others leave it out.", "The hull is built from a list of measured and predicted phases of these elements, in the same method. Most of those were relaxed by a learned potential and then loosely by DFT, which in a few left the potential's cell as it was.", "In our tests the cohesive energies of 22 transition metals missed by 0.4 eV per atom on average, and a compound carries its elements' errors in proportion.", "A label such as Ta1 counts that element's sites, in the structure's order.", "The formation energy is relative to bcc Li, bcc Ta and O₂ molecules.", "In a wide-gap oxide of Ti, V, Nb, Ta, Mo or W, the gap in r²SCAN is typically 0 to 15% below the measured edge of absorption, by our tests."], "structure": {"cell": {"a": 7.463, "b": 5.045, "c": 15.269, "beta": 107.26}, "sites": [["Li", "4e", 0.237, 0.2438, 0.0786], ["Ta", "4e", 0.0105, 0.7405, 0.1627], ["Ta", "4e", 0.2517, 0.7431, 0.4225], ["Ta", "4e", 0.498, 0.7387, 0.1666], ["O", "4e", 0.0005, 0.0634, 0.0983], ["O", "4e", 0.0854, 0.5882, 0.7844], ["O", "4e", 0.1477, 0.0652, 0.4513], ["O", "4e", 0.2345, 0.6003, 0.1545], ["O", "4e", 0.2769, 0.085, 0.8455], ["O", "4e", 0.3544, 0.6059, 0.5392], ["O", "4e", 0.4182, 0.0669, 0.2182], ["O", "4e", 0.4605, 0.5785, 0.8985]], "relaxed_in": "r²SCAN", "before_relaxation": {"source": "a calculated one from the Materials Cloud three-dimensional crystals database, as copied in the data set Massive Atomic Diversity", "space_group": "P2_1/c", "cell": {"a": 7.449, "b": 5.045, "c": 15.244, "beta": 107.34}, "sites": [["Li", "4e", 0.2394, 0.2442, 0.0795], ["Ta", "4e", 0.0082, 0.7411, 0.1623], ["Ta", "4e", 0.2508, 0.7433, 0.4215], ["Ta", "4e", 0.4961, 0.7406, 0.1662], ["O", "4e", 0.0016, 0.0655, 0.0984], ["O", "4e", 0.0856, 0.5886, 0.7848], ["O", "4e", 0.1484, 0.0665, 0.4518], ["O", "4e", 0.2343, 0.6012, 0.1544], ["O", "4e", 0.2755, 0.0856, 0.8454], ["O", "4e", 0.3548, 0.6059, 0.5392], ["O", "4e", 0.4187, 0.0685, 0.2176], ["O", "4e", 0.4604, 0.5783, 0.898]]}}, "values": {"formation_energy_eV_per_atom": -3.041, "energy_above_hull_meV_per_atom": 0, "cohesive_energy_eV_per_atom": 7.06, "band_gap_eV": 4.17, "gap_is_direct": false, "least_direct_gap_eV": 4.24, "density_g_per_cm3": 8.2, "volume_Å3_per_atom": 11.44, "magnetic_order": "none", "formation_energy_with_spin_orbit_eV_per_atom": -3.037, "band_gap_with_spin_orbit_eV": 4.13, "least_direct_gap_with_spin_orbit_eV": 4.2, "dimensions_of_bonding": 3, "is_polar": false, "nearest_neighbours_Å": {"Ta–O": 1.85, "Li–O": 2.09}, "neighbours": {"Li": "6 O at 2.09 to 2.36 Å [LiO₆ octahedron, uneven bonds, angles 75 to 107°]", "Ta1, Ta2 and Ta3": "6 O at 1.85 to 2.29 Å [TaO₆ octahedron, uneven bonds, angles 75 to 104°]", "O1 and O3": "2 Ta at 1.89 to 2.03 Å and 1 Li at 2.09 Å", "O2 and O5": "3 Ta at 1.96 to 2.29 Å", "O4, O7 and O8": "2 Ta at 1.85 to 2.04 Å and 1 Li at 2.14 to 2.36 Å", "O6": "2 Ta at 1.85 and 2.08 Å and 1 Li at 2.13 Å"}, "shortest_distances_of_other_pairs_Å": {"Li–Ta": 3.21, "Ta–Ta": 3.21}, "lowest_mixture_of_other_formulas": [{"formula": "Ta2O5", "space_group": "C2/c", "share_of_atoms": 0.583, "formation_energy_eV_per_atom": -3.09, "structure_is_by_analogy": true}, {"formula": "LiTaO3", "space_group": "R3c", "share_of_atoms": 0.417, "formation_energy_eV_per_atom": -2.946, "structure_is_from": "the Materials Project"}], "energy_above_that_mixture_meV_per_atom": -11}, "measured": ["Measured on LiTa3O8 (C2/c): volume 11.41 Å³/atom (diffraction)."], "notes_on_the_results": {"notes": ["Through its 6 O, Li shares edges with 2 Ta, and corners with 8 Ta. Through its 6 O, Ta1 shares edges with 2 Ta, and corners with 3 Li and 5 Ta (Ta–O–Ta 129 to 137°). Through its 6 O, Ta2 shares edges with 2 Ta, and corners with 4 Li and 4 Ta (Ta–O–Ta 129 to 138°). Through its 6 O, Ta3 shares edges with 2 Li, and corners with 1 Li and 7 Ta (Ta–O–Ta 130 to 138°).", "Another structure of this formula, one from the Materials Project in space group C2/c, lies 1 meV per atom above the crystal, which counts as a tie, and has nearly the same volume.", "No moments survive from a start with parallel spins.", "The band gap is indirect, from the zone-boundary point k = (0.5, 0, 0) to a point near k = (0, 0.31, 0). The least direct gap lies at a point near k = (0, 0.14, 0). Here k is in the reciprocal axes of the conventional cell."]}, "run_times": {"relaxation_and_ground_state": ["The learned potential PET-MAD, first guess at the structure, which DFT may not use (48 atoms): 19 s on 4 vCPUs (Intel Xeon).", "r²SCAN single point, 3 runs (48 atoms): from 21 s (12 k-points) to 67 s (80 k-points) on 4 vCPUs, summing to 2.2 min.", "r²SCAN relaxation (48 atoms, 18 k-points, 6 steps): 31 s on 4 vCPUs (AMD EPYC 9R45).", "r²SCAN single point with band energies, 3 runs (48 atoms, 18 k-points): from 31 s (bands at 16 k-points) to 52 s (bands at 55 k-points) on 4 vCPUs, summing to 2.1 min.", "r²SCAN+SOC single point with band energies (48 atoms, 12 k-points, bands at 13 k-points): 4 s on one H100 GPU.", "Together these used 21 vCPU-minutes and 4 s of an H100."]}}